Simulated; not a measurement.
{"formula": "BiPt2O6", "space_group": "P-31m", "property": "relaxed structure and formation energy", "method": {"name": "r²SCAN", "program": "dft", "known_error": "On oxides and halides in our tests, it missed measured formation enthalpies by 0.07 eV per atom and volumes by 1% on average. Its competing phases and elements may have used one too. Put on one zero, their energies agreed within 0.13 meV per atom in nine of ten, but about one magnetic run in fifty ended in another state."}, "notes": ["A learned potential took the relaxation's first steps, and DFT finished it. No distortion of lower symmetry was looked for, except any that an order of spins or orbitals brings, so the crystal may be unstable against one.", "The values with spin–orbit coupling rest on a further run, with no atom moved. All the others leave it out. In our tests on four compounds of Pb, formation energies lay 0.12 eV per atom below measured enthalpies on average without the coupling, and 0.03 below with it.", "The hull is built from a list of measured and predicted phases of these elements, in the same method. Most of those were relaxed by a learned potential and then loosely by DFT, which in a few left the potential's cell as it was.", "In our tests the cohesive energies of 22 transition metals missed by 0.4 eV per atom on average, and a compound carries its elements' errors in proportion.", "Without spin–orbit coupling, which lowers free atoms of Tl, Pb, Bi and Po, the cohesive energy is too high.", "The states at the Fermi level are averaged over about 0.1 eV.", "The formation energy is relative to rhombohedral Bi, fcc Pt and O₂ molecules.", "Our list of phases has no other structure of this formula, so none was compared."], "structure": {"cell": {"a": 5.274, "c": 4.729}, "sites": [["Bi", "1a", 0, 0, 0], ["Pt", "2d", "1/3", "2/3", 0.5], ["O", "6k", 0.3645, 0, 0.2725]], "relaxed_in": "r²SCAN", "before_relaxation": {"source": "a calculated one from the Alexandria database", "space_group": "P-31m", "cell": {"a": 5.345, "c": 4.799}, "sites": [["Bi", "1a", 0, 0, 0], ["Pt", "2d", "1/3", "2/3", 0.5], ["O", "6k", 0.366, 0, 0.2722]]}}, "values": {"formation_energy_eV_per_atom": -0.792, "energy_above_hull_meV_per_atom": 42, "cohesive_energy_eV_per_atom": 4.2, "band_gap_eV": 0.0, "states_at_fermi_level_per_eV_per_atom": 0.23, "unenhanced_sommerfeld_coefficient_mJ_per_K2_per_mol_of_atoms": 0.54, "density_g_per_cm3": 10.13, "volume_Å3_per_atom": 12.66, "magnetic_order": "none", "formation_energy_with_spin_orbit_eV_per_atom": -0.762, "band_gap_with_spin_orbit_eV": 0.0, "states_at_fermi_level_with_spin_orbit_per_eV_per_atom": 0.29, "dimensions_of_bonding": 3, "is_polar": false, "nearest_neighbours_Å": {"Pt–O": 2.0, "Bi–O": 2.31}, "neighbours": {"Bi": "6 O at 2.31 Å [BiO₆ octahedron]", "Pt": "6 O at 2.00 Å [PtO₆ octahedron, angles 81 to 94°]", "O": "2 Pt at 2.00 Å (99° apart) and 1 Bi at 2.31 Å"}, "shortest_distances_of_other_pairs_Å": {"Pt–Pt": 3.04, "Bi–Pt": 3.86}, "lowest_mixture_of_other_formulas": [{"formula": "Bi3Pt3O11", "space_group": "Pn-3", "share_of_atoms": 0.63, "formation_energy_eV_per_atom": -0.992, "structure_is_from": "the Materials Project"}, {"formula": "PtO2", "space_group": "Pnnm", "share_of_atoms": 0.333, "formation_energy_eV_per_atom": -0.625, "structure_is_from": "the Materials Project"}, {"formula": "O2", "space_group": "C2/m", "share_of_atoms": 0.037, "formation_energy_eV_per_atom": -0.028, "structure_is_from": "the Materials Project"}], "energy_above_that_mixture_meV_per_atom": 42}, "notes_on_the_results": {"notes": ["Through its 6 O, Bi shares corners with 12 Pt. Through its 6 O, Pt shares edges with 3 Pt, and corners with 6 Bi.", "The relaxed crystal is itself among the listed phases, one from Alexandria.", "No lower state came from starting with parallel or opposed spins."]}, "run_times": {"relaxation_and_ground_state": ["The learned potential PET-MAD, first guess at the structure, which DFT may not use (9 atoms): 19 s on 4 vCPUs (AMD EPYC).", "r²SCAN single point, 9 runs: from 6 s (9 atoms, 150 k-points, light settings) to 16 s (9 atoms, 1,100 k-points) on 4 vCPUs, summing to 93 s.", "r²SCAN single point, 2 runs (18 atoms, 96 k-points, spin-polarised, light settings): 8 to 10 s each on 16 vCPUs (AMD EPYC).", "r²SCAN relaxation (9 atoms, 392 k-points, 6 steps): 5 s on 16 vCPUs (AMD EPYC).", "r²SCAN single point with band energies (9 atoms, 576 k-points, bands at 266 k-points): 7 s on 16 vCPUs (AMD EPYC).", "r²SCAN single point with density of states (9 atoms, 150 k-points, 1,200-point k-mesh for the density of states): 14 s on 4 vCPUs (AMD EPYC).", "r²SCAN+SOC single point with density of states (9 atoms, 150 k-points, 1,200-point k-mesh for the density of states): 12 s on 16 vCPUs (AMD EPYC).", "Together these used 20 vCPU-minutes."]}}